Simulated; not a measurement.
{"formula": "Li2SO4", "space_group": "P2_1/c", "property": "electric field gradients and quadrupole couplings", "method": {"name": "r²SCAN", "program": "dft", "known_error": "In our tests on 74 crystals, 83 quadrupole couplings of various elements lay typically 10% from the measured ones, and within 25% four times in five, though small ones can be far off."}, "notes": ["The gradients are for atoms at rest. Vzz is the tensor's principal value of largest size. A coupling is the size of eQVzz/h, for the isotope's tabulated quadrupole moment Q (Stone, IAEA, INDC(NDS)-0833, 2021). A site's number counts its element's sites in the structure's order.", "The remaining notes are on the crystal's structure and ground state.", "The gap in r²SCAN is typically 20 to 30% too narrow, by our tests."], "caution": "The crystal's structure or ground state is in some doubt; see the notes after the results.", "structure": {"cell": {"a": 8.441, "b": 4.949, "c": 8.208, "beta": 107.82}, "sites": [["Li", "4e", 0.1199, 0.0708, 0.2998], ["Li", "4e", 0.3713, 0.0762, 0.0621], ["S", "4e", 0.248, 0.5649, 0.1866], ["O", "4e", 0.1003, 0.0521, 0.7224], ["O", "4e", 0.2247, 0.6409, 0.6577], ["O", "4e", 0.2718, 0.0646, 0.5335], ["O", "4e", 0.3948, 0.5089, 0.3361]], "relaxed_in": "r²SCAN", "starting_structure": "a measured one from the Crystallography Open Database"}, "values": {"sites": {"Li1": {"Vzz_1e21_V_per_m2": 0.048, "asymmetry": 0.44, "Vzz_axis": "at 46° to its shortest bond (to O)", "isotope": "7Li", "quadrupole_coupling_size_MHz": 0.047, "highest_NQR_line_MHz": 0.024}, "Li2": {"Vzz_1e21_V_per_m2": 0.068, "asymmetry": 0.07, "Vzz_axis": "at 67° to its shortest bond (to O)", "isotope": "7Li", "quadrupole_coupling_size_MHz": 0.066, "highest_NQR_line_MHz": 0.033}, "S": {"Vzz_1e21_V_per_m2": -0.59, "asymmetry": 0.55, "isotope": "33S", "quadrupole_coupling_size_MHz": 0.987, "highest_NQR_line_MHz": 0.518}, "O1": {"Vzz_1e21_V_per_m2": 13.7, "asymmetry": 0.1, "isotope": "17O", "quadrupole_coupling_size_MHz": 8.5, "highest_NQR_line_MHz": 2.54}, "O2": {"Vzz_1e21_V_per_m2": 13.7, "asymmetry": 0.12, "isotope": "17O", "quadrupole_coupling_size_MHz": 8.45, "highest_NQR_line_MHz": 2.53}, "O3": {"Vzz_1e21_V_per_m2": 13.6, "asymmetry": 0.08, "isotope": "17O", "quadrupole_coupling_size_MHz": 8.43, "highest_NQR_line_MHz": 2.52}, "O4": {"Vzz_1e21_V_per_m2": 13.6, "asymmetry": 0.03, "isotope": "17O", "quadrupole_coupling_size_MHz": 8.42, "highest_NQR_line_MHz": 2.52}}}, "measured": ["The measured quadrupole coupling of its S atoms is 0.877 ± 0.05 MHz, for ³³S, by solid-state NMR (quoted by Gerothanassis and Kridvin, Molecules, 2024).", "The measured asymmetry of the field gradient of its S atoms is 0.91, by solid-state NMR (quoted by Gerothanassis and Kridvin, Molecules, 2024)."], "ground_state": {"method": "r²SCAN", "program": "dft", "energy_above_hull_meV_per_atom": 0, "magnetic_order": "none"}, "notes_on_the_results": {"notes": ["The remaining notes are on the crystal's structure and ground state.", "Only estimates put some other structures of this formula higher, so one may still be lower. They rest partly on a stored DFT result in the DFT code's r²SCAN+rVV10, shifted by a fit to the scale of the DFT code's r²SCAN, and partly on a structure that a learned potential relaxed, and DFT didn't."]}, "run_times": {"this_property": ["r²SCAN single point with electric field gradients (28 atoms, 120 k-points): 7 s on 16 vCPUs (AMD EPYC)."]}}